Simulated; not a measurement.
{"formula": "Cs2NaMnF6", "space_group": "I4/mmm", "property": "Bader charges", "method": {"name": "r²SCAN+U (U = 1.7 eV on Mn), with Bader's analysis of the density", "program": "our DFT code", "known_error": "In our tests on over 100 crystals, our DFT code's and VASP's mean charges of an element differed by 0.01 e in the median, and by about 0.3 e at most, in perchlorates, where our DFT code's match a calculation with all the electrons."}, "notes": ["Sites are numbered by element in the order of the structure's list, and are given only where an element's atoms differ by 0.05 e or more.", "A Bader charge is not an oxidation state: in a salt it's usually smaller, and in an alloy it also counts how the atoms share the space.", "Our own script averages the atoms' charges, and gives any maximum of the density on a bond between two like atoms of a non-metal or metalloid to those atoms.", "The remaining notes are on the crystal's structure and ground state.", "In our tests on five chlorides and bromides, the gap in r²SCAN with a U was up to 1.5 eV too narrow. We have tested no fluoride, whose gap may be several eV too narrow.", "r²SCAN+U can choose the wrong magnetic order, or give one to a crystal that really has none.", "With a U, an order of the d orbitals can distort a crystal far more than it really does."], "caution": "The crystal's structure or ground state is in some doubt; see the notes after the results.", "structure": {"cell": {"a": 6.114, "c": 8.894}, "sites": [["Cs", "4d", 0, 0.5, 0.25], ["Na", "2a", 0, 0, 0], ["Mn", "2b", 0, 0, 0.5], ["F", "4e", 0, 0, 0.26], ["F", "8h", 0.2824, 0.2824, 0]], "relaxed_in": "r²SCAN+U (U = 1.7 eV on Mn)", "starting_structure": "a calculated one from the Materials Project"}, "values": {"mean_charges_e": {"Cs": 0.92, "Na": 0.91, "Mn": 2.03, "F": -0.8}, "charges_of_unlike_sites_e": {"F1": -0.85, "F2": -0.77}, "mean_basin_volumes_Å3": {"Cs": 30.7, "Na": 8.8, "Mn": 7.6, "F": 14.7}}, "ground_state": {"method": "r²SCAN+U", "program": "our DFT code", "energy_above_hull_meV_per_atom": 0, "magnetic_order": "ferromagnetic", "kind_of_order_is_decided_in_this_method": false}, "notes_on_the_results": {"notes": ["The remaining notes are on the crystal's structure and ground state.", "The crystal's relaxation began in space group Fm-3m with 10 atoms in the primitive cell, and didn't keep that symmetry.", "The magnetic order is undecided, since the lowest states are too close to rank with confidence.", "The gap depends on the order: in r²SCAN+U and on the same k-points, another state, with opposed spins and no net moment, has a gap that is 0.15 eV wider."]}, "run_times": {"this_property": ["Our DFT code, r²SCAN+U single point with Bader charges (10 atoms, 6×6×6 k-mesh, spin-polarised): 28 s on 4 vCPUs (AMD EPYC)."]}}